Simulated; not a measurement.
{"subject": "A step of wet etching: the Hf–N bond of Hf(OH)₃–NH₂, attacked in water by HF, with 3 further water molecules", "context": "The cluster is a free molecule that stands for one site of the oxidised surface of a nitride of Hf, with no lattice to hold it. A metal starts with at most four neighbours here, fewer than it has in many solids, and so may react far more easily than its film. Its levels include its uptake of water, which is taken to be fast, so they aren't like for like with a nonmetal's. It can take up only the case's own few waters, which it shares with any second metal, so it may still have too few. The etchant is met in dilute HF. Clusters and etchants are crossed systematically, so this needn't be a workable etch, and one step's rate isn't a film's etch rate.", "cluster_smiles": "[OH][Hf:1]([OH])([OH])[NH2:2]", "etchant_smiles": "[FH:3]", "numbered_atoms": "1 is the centre, 2 leaves it, and 3 or an atom like it attacks. Protons on N, O, S and halogens are free to move, so the names are of the starting forms.", "total_charge": 0, "method": {"search": "A learned potential (OrbMol-v2), with a correction for the solvent that we fitted to DFT, searched at random for the complexes, intermediates and saddles, with protons passing directly or by way of the other molecules. It kept only paths on which the named etchant breaks the named bond, though a water may bind the centre too, and which leave the cluster's other bonds whole. So an attack by another of the molecules, on another bond or on a capping group may be faster. Most of that search ran on a quicker network that we taught to copy the potential, which then refined the lowest. A second search tried more of the waters on each metal, and other ways of sharing them and their protons, at the minima and saddles of the likelier paths, and a third did so again at those that then seemed to decide the barrier. DFT converged those that seemed clearly lower, and ωB97M-V chose among them. B3LYP-D4 binds each of a metal's ligands about 10 kJ/mol more weakly than ωB97M-V. That, and its liking for H₃O⁺, were then allowed for in choosing those forms, the paths and the side wells. All structures are closed shells, so no path by way of radicals, or of the solid's own electrons and holes, was searched.", "structures_and_vibrations": "B3LYP-D4 in PySCF, in a C-PCM continuum of water with SMD's radii (but at least 2 Å for metals), then converged the lowest candidates, followed each saddle downhill to both its ends by relaxations in short steps, and gave the vibrations, by differences of its forces. Its basis is def2-SVP on H to F, and def2-TZVP on heavier atoms without the main groups' f functions, with diffuse functions on N, chalcogens and halogens. Every structure, vibration and energy here is from DFT or beyond. ", "energies": "Final energies are single points by PySCF, in the def2-TZVPD basis with density fitting, in SMD's continuum of water at 25 °C, with SMD18's radii for Br and I and at least 2 Å for each metal. Elements past Kr have def2's scalar-relativistic core potentials, and there is no other relativity, no spin–orbit coupling and no counterpoise correction. The second continuum is C-PCM, with 1.2 times the van der Waals radii (1.32 Å for H, and at least 2.4 Å for metals) and no surface tensions. The values in a vacuum are on the same structures. There most ions with two or more negative charges don't bind their last electrons, which only the basis holds in. CCSD(T) is a composite estimate of its basis limit in a vacuum, with ωB97M-V's solvation energy added: Hartree–Fock in quadruple zeta, MP2's correlation extrapolated from triple and quadruple zeta (both by PySCF), and Psi4's DLPNO-CCSD(T) less its local MP2 in triple zeta, with its normal cut-offs, but for a tight one on pairs and looser ones on triples. The bases are jun-cc-pV(n+d)Z for H, B to F and Al to Cl, cc-pwCVnZ for the d block, and aug-cc-pwCVnZ less its highest diffuse shell for the heavier p block, with core potentials from Cu on. The d block's outer cores and the heavier p block's d shells are correlated, and other cores are frozen. On 14 small reactions of ours, the local approximation was 0.014 eV (0.6% of their mean size) from canonical CCSD(T) on average, and at most 0.04 eV (3%), and bound every complex a little too weakly.", "charges_and_bond_orders": "Charges, Wiberg's bond orders (both in intrinsic atomic orbitals) and frontier levels are ωB97M-V's in SMD. Atoms are numbered by their lines in that point's own structure, and angles are in degrees.", "free_energies": "A free energy adds to each method's energy the zero-point and thermal terms of a rigid rotor and harmonic oscillator, with Grimme's free-rotor entropy for soft modes, at 1 mol/L. Each state is the lowest arrangement that was found for it, with no symmetry number or entropy of conformers, so values are for one bond. Changes of conformer and of hydrogen bonds, the moves of protons away from an intermediate's centre or within the reactants' and products' complexes, and a metal's uptake of water are all taken to be fast.", "barriers_and_rates": "The barrier is the largest rise in free energy along the path, from the separate reactants, their complex, or any intermediate that is reached before that rise's top. B3LYP-D4, with estimated thermal terms, judges which minima off the path are so reached. But where such a minimum seemed deep enough to raise the barrier, and its way in lay within about 30 kJ/mol of that top, ωB97M-V at 25 °C settles it for all methods. Every method's barrier is along the path that is lowest by ωB97M-V, which needn't be its own lowest. Rates are Eyring's, with no tunnelling or recrossing. The continuum is that of pure water at 25 °C at every temperature, which is a rough stand-in for a hot or concentrated bath, and its own entropy is counted in the energy. Bringing molecules together costs a gas's entropy here, so a barrier from the separate reactants probably grows too fast with temperature, by roughly 15 kJ/mol in 100 K, and these rates give no reliable activation energy."}, "known_errors": "These calculations missed their check against measurements, in every method. On 31 measured rates of molecules in water, ωB97M-V's barriers are 13 kJ/mol (17%) off on average, which is over a hundredfold in rate. It orders 49 of 53 clearly different pairs of molecules' rates rightly, but its differences are about as far off as the measured ones are large. Against 19 etch rates of Si, Ge and their compounds, each taken as one site's barrier, it's 27 kJ/mol (30%) off, and orders only 16 of 21 clear pairs rightly, so it doesn't predict selectivities. Its 22 activation energies are 30 kJ/mol (51%) too low on average. No molecule tested an oxidation, fluoride's attack on Si, or any bond of Si or Ge but Si–O, and nothing tested HfO₂, ZrO₂, a low-k film or any III–V compound but AlN. For metals, ωB97M-V's barriers are 15 kJ/mol (29%) too low on average for eight exchanges on dissolved Al and Ga. Against nine etch rates of metals' oxides they are 44 (54%) too low, and order only 8 of 14 clear pairs rightly. In our own tests, three new searches in place of the one, with an earlier and less thorough way of following them up, moved 102 barriers by 4 kJ/mol (6%) on average, 13 of them by over 10, and by at most 26. Converging and vibrating the structures again in a triple-zeta basis on every atom moved 21 smaller cases' barriers by 1.2 kJ/mol (1.4%) on average, and by at most 4. The forces leave out the grid's response. Adding it, on a finer grid, moved 34 structures' free energies by 0.3 kJ/mol on average (0.4% of a typical barrier), and by at most 3.", "separate_reactants": {"about": "The zero of every level is the cluster alone at 1 mol/L, and the etchant together with its waters at 1 mol/L, each in the continuum. Its metal has taken up no more water there, so the other levels include any that it then binds.", "cluster": {"centre": "Hf2", "centre's_charge": 1.83, "centre's_neighbours": [{"atoms": "Hf2–N1", "group": "NH₂, which leaves", "length_ang": 2.054, "bond_order": 0.94, "charge": -1.02, "hydrogen_bonds_accepted": 0}, {"atoms": "Hf2–O3", "group": "OH", "length_ang": 1.99, "bond_order": 0.88, "charge": -0.87, "hydrogen_bonds_accepted": 0, "angle_from_the_leaving_atom": 107}, {"atoms": "Hf2–O4", "group": "OH", "length_ang": 1.997, "bond_order": 0.85, "charge": -0.88, "hydrogen_bonds_accepted": 0, "angle_from_the_leaving_atom": 110}, {"atoms": "Hf2–O5", "group": "OH", "length_ang": 1.996, "bond_order": 0.87, "charge": -0.88, "hydrogen_bonds_accepted": 0, "angle_from_the_leaving_atom": 108}], "highest_filled_eV": -9.414, "lowest_empty_eV": 0.663}, "etchant_with_its_waters": {"molecules": "HF + 3 H₂O", "highest_filled_eV": -11.694}}, "mechanism": "binding first: the metal takes a new group, beside its waters or in place of one, and the bond breaks afterwards", "lowest_path_found": [{"point": "the reactants' complex", "molecules": "HfH₁₀NO₅⁺ + F⁻ + H₂O", "free_energy_at_25_C_kJ_per_mol": {"ωB97M-V": -127.6, "PBE0-D3(BJ)": -114.9, "r²SCAN-D4": -129.2, "LC-ωPBE-D3(BJ)": -130.2, "CCSD(T)": -120.8, "ωB97M-V in C-PCM": -140.8}, "energy_without_thermal_terms_by_ωB97M-V_kJ_per_mol": -200.6, "centre": "Hf2", "centre's_charge": 1.71, "centre's_neighbours": [{"atoms": "Hf2–N5", "group": "NH₃, which leaves", "length_ang": 2.377, "bond_order": 0.35, "charge": -0.81, "hydrogen_bonds_accepted": 0}, {"atoms": "Hf2–O1", "group": "OH", "length_ang": 2.013, "bond_order": 0.85, "charge": -0.86, "hydrogen_bonds_accepted": 0, "angle_from_the_leaving_atom": 163}, {"atoms": "Hf2–O3", "group": "OH", "length_ang": 2.006, "bond_order": 0.85, "charge": -0.86, "hydrogen_bonds_accepted": 0, "angle_from_the_leaving_atom": 86}, {"atoms": "Hf2–O4", "group": "OH", "length_ang": 2.007, "bond_order": 0.86, "charge": -0.86, "hydrogen_bonds_accepted": 0, "angle_from_the_leaving_atom": 95}, {"atoms": "Hf2–O8", "group": "OH₂", "length_ang": 2.274, "bond_order": 0.35, "charge": -0.72, "hydrogen_bonds_accepted": 0, "angle_from_the_leaving_atom": 79}, {"atoms": "Hf2–O9", "group": "OH₂", "length_ang": 2.242, "bond_order": 0.39, "charge": -0.73, "hydrogen_bonds_accepted": 0, "angle_from_the_leaving_atom": 78}]}, {"point": "saddle 1", "what": "Between the two ends of its descents, Hf2–F6 forms.", "unstable_mode_per_cm": "119i", "that_mode_mostly_changes": ["Hf2–F6"], "free_energy_at_25_C_kJ_per_mol": {"ωB97M-V": -88.4, "PBE0-D3(BJ)": -70.4, "r²SCAN-D4": -89.8, "LC-ωPBE-D3(BJ)": -87.0, "CCSD(T)": -77.9, "ωB97M-V in C-PCM": -98.6}, "energy_without_thermal_terms_by_ωB97M-V_kJ_per_mol": -172.2, "centre": "Hf2", "centre's_charge": 1.73, "centre's_neighbours": [{"atoms": "Hf2–N5", "group": "NH₃, which leaves", "length_ang": 2.364, "bond_order": 0.35, "charge": -0.8, "hydrogen_bonds_accepted": 0}, {"atoms": "Hf2–O1", "group": "OH", "length_ang": 2.024, "bond_order": 0.83, "charge": -0.87, "hydrogen_bonds_accepted": 0, "angle_from_the_leaving_atom": 78}, {"atoms": "Hf2–O3", "group": "OH", "length_ang": 2.009, "bond_order": 0.84, "charge": -0.87, "hydrogen_bonds_accepted": 0, "angle_from_the_leaving_atom": 91}, {"atoms": "Hf2–O4", "group": "OH", "length_ang": 2.037, "bond_order": 0.8, "charge": -0.89, "hydrogen_bonds_accepted": 0, "angle_from_the_leaving_atom": 157}, {"atoms": "Hf2–F6", "group": "F", "length_ang": 2.859, "bond_order": 0.12, "charge": -0.7, "hydrogen_bonds_accepted": 2, "angle_from_the_leaving_atom": 64}, {"atoms": "Hf2–O8", "group": "OH₂", "length_ang": 2.252, "bond_order": 0.37, "charge": -0.72, "hydrogen_bonds_accepted": 0, "angle_from_the_leaving_atom": 78}, {"atoms": "Hf2–O9", "group": "OH₂", "length_ang": 2.325, "bond_order": 0.31, "charge": -0.74, "hydrogen_bonds_accepted": 0, "angle_from_the_leaving_atom": 119}]}, {"point": "intermediate 1", "what": "an intermediate with the bond whole, and a new group other than water on the metal", "molecules": "HfH₈NO₄F + 2 H₂O", "free_energy_at_25_C_kJ_per_mol": {"ωB97M-V": -167.2, "PBE0-D3(BJ)": -150.7, "r²SCAN-D4": -164.5, "LC-ωPBE-D3(BJ)": -167.8, "CCSD(T)": -164.9, "ωB97M-V in C-PCM": -189.8}, "energy_without_thermal_terms_by_ωB97M-V_kJ_per_mol": -235.2, "centre": "Hf2", "centre's_charge": 1.73, "centre's_neighbours": [{"atoms": "Hf2–N5", "group": "NH₃, which leaves", "length_ang": 2.396, "bond_order": 0.33, "charge": -0.8, "hydrogen_bonds_accepted": 0}, {"atoms": "Hf2–O1", "group": "OH", "length_ang": 2.06, "bond_order": 0.71, "charge": -0.85, "hydrogen_bonds_accepted": 1, "angle_from_the_leaving_atom": 171}, {"atoms": "Hf2–O3", "group": "OH", "length_ang": 2.013, "bond_order": 0.82, "charge": -0.89, "hydrogen_bonds_accepted": 0, "angle_from_the_leaving_atom": 88}, {"atoms": "Hf2–O4", "group": "OH", "length_ang": 2.013, "bond_order": 0.84, "charge": -0.87, "hydrogen_bonds_accepted": 0, "angle_from_the_leaving_atom": 88}, {"atoms": "Hf2–F6", "group": "F", "length_ang": 2.024, "bond_order": 0.61, "charge": -0.62, "hydrogen_bonds_accepted": 0, "angle_from_the_leaving_atom": 82}, {"atoms": "Hf2–O8", "group": "OH₂", "length_ang": 2.31, "bond_order": 0.32, "charge": -0.73, "hydrogen_bonds_accepted": 0, "angle_from_the_leaving_atom": 80}]}, {"point": "saddle 2", "what": "Between the two ends of its descents, Hf2–N5 breaks.", "unstable_mode_per_cm": "197i", "that_mode_mostly_changes": ["Hf2–N5"], "free_energy_at_25_C_kJ_per_mol": {"ωB97M-V": -116.8, "PBE0-D3(BJ)": -92.9, "r²SCAN-D4": -113.6, "LC-ωPBE-D3(BJ)": -110.1, "CCSD(T)": -110.4, "ωB97M-V in C-PCM": -133.4}, "energy_without_thermal_terms_by_ωB97M-V_kJ_per_mol": -194.6, "centre": "Hf2", "centre's_charge": 1.74, "centre's_neighbours": [{"atoms": "Hf2–N5", "group": "NH₃, which leaves", "length_ang": 3.008, "bond_order": 0.13, "charge": -0.84, "hydrogen_bonds_accepted": 1}, {"atoms": "Hf2–O1", "group": "OH", "length_ang": 2.068, "bond_order": 0.67, "charge": -0.89, "hydrogen_bonds_accepted": 1, "angle_from_the_leaving_atom": 78}, {"atoms": "Hf2–O3", "group": "OH", "length_ang": 2.03, "bond_order": 0.81, "charge": -0.88, "hydrogen_bonds_accepted": 0, "angle_from_the_leaving_atom": 136}, {"atoms": "Hf2–O4", "group": "OH", "length_ang": 2.036, "bond_order": 0.8, "charge": -0.88, "hydrogen_bonds_accepted": 0, "angle_from_the_leaving_atom": 137}, {"atoms": "Hf2–F6", "group": "F", "length_ang": 2.015, "bond_order": 0.62, "charge": -0.61, "hydrogen_bonds_accepted": 0, "angle_from_the_leaving_atom": 74}, {"atoms": "Hf2–O7", "group": "OH₂", "length_ang": 2.354, "bond_order": 0.28, "charge": -0.7, "hydrogen_bonds_accepted": 0, "angle_from_the_leaving_atom": 62}, {"atoms": "Hf2–O8", "group": "OH₂", "length_ang": 2.347, "bond_order": 0.3, "charge": -0.72, "hydrogen_bonds_accepted": 0, "angle_from_the_leaving_atom": 63}]}, {"point": "the products' complex", "molecules": "HfH₆O₅F⁻ + NH₄⁺ + H₂O", "free_energy_at_25_C_kJ_per_mol": {"ωB97M-V": -158.9, "PBE0-D3(BJ)": -142.9, "r²SCAN-D4": -160.6, "LC-ωPBE-D3(BJ)": -159.4, "CCSD(T)": -153.8, "ωB97M-V in C-PCM": -178.2}, "energy_without_thermal_terms_by_ωB97M-V_kJ_per_mol": -230.2, "centre": "Hf2", "centre's_charge": 1.73, "centre's_neighbours": [{"atoms": "Hf2–N5", "group": "NH₄, which leaves", "length_ang": 4.123, "bond_order": 0, "charge": -0.63, "hydrogen_bonds_accepted": 0}, {"atoms": "Hf2–O1", "group": "OH", "length_ang": 2.053, "bond_order": 0.75, "charge": -0.92, "hydrogen_bonds_accepted": 0}, {"atoms": "Hf2–O3", "group": "OH", "length_ang": 2.109, "bond_order": 0.6, "charge": -0.89, "hydrogen_bonds_accepted": 1}, {"atoms": "Hf2–O4", "group": "OH", "length_ang": 2.028, "bond_order": 0.8, "charge": -0.9, "hydrogen_bonds_accepted": 0}, {"atoms": "Hf2–F6", "group": "F", "length_ang": 2.033, "bond_order": 0.6, "charge": -0.62, "hydrogen_bonds_accepted": 0}, {"atoms": "Hf2–O8", "group": "OH", "length_ang": 2.113, "bond_order": 0.6, "charge": -0.89, "hydrogen_bonds_accepted": 1}, {"atoms": "Hf2–O9", "group": "OH₂", "length_ang": 2.383, "bond_order": 0.28, "charge": -0.73, "hydrogen_bonds_accepted": 0}], "imaginary_modes_counted_as_real_per_cm": ["10i"]}], "barrier": {"at_25_C_kJ_per_mol": {"ωB97M-V": 50.5, "PBE0-D3(BJ)": 57.8, "r²SCAN-D4": 50.8, "LC-ωPBE-D3(BJ)": 57.7, "CCSD(T)": 54.5, "ωB97M-V in C-PCM": 56.4}, "range_over_the_methods_kJ_per_mol": 7.3, "that_range_as_percent_of_ωB97M-V's_barrier": 14, "by_ωB97M-V_it_runs": "from intermediate 1 to saddle 2", "its_parts_by_ωB97M-V_kJ_per_mol": {"energy_in_a_vacuum": 49.5, "the_continuum": -8.8, "zero_point_energy": 4.8, "thermal_enthalpy": -3.8, "minus_T_times_entropy": 8.8}, "the_same_rise_by_the_structures'_B3LYP-D4_kJ_per_mol": 65.4}, "rates": [{"celsius": 25, "barrier_by_ωB97M-V_kJ_per_mol": 50.5, "log10_of_the_rate_per_second_with_1_mol_per_L_of_etchant": {"ωB97M-V": 4.0, "PBE0-D3(BJ)": 2.7, "r²SCAN-D4": 3.9, "LC-ωPBE-D3(BJ)": 2.7, "CCSD(T)": 3.2, "ωB97M-V in C-PCM": 2.9}}, {"celsius": 80, "barrier_by_ωB97M-V_kJ_per_mol": 51.7, "log10_of_the_rate_per_second_with_1_mol_per_L_of_etchant": {"ωB97M-V": 5.2, "PBE0-D3(BJ)": 4.1, "r²SCAN-D4": 5.2, "LC-ωPBE-D3(BJ)": 4.2, "CCSD(T)": 4.6, "ωB97M-V in C-PCM": 4.4}}], "net_reaction": {"about": "That bond's reaction with the neutral reagent, between separate molecules in the continuum with no explicit water, each at 1 mol/L but for water, which is pure. Against eight measured equilibria, ωB97M-V's net reactions are 28 kJ/mol (109%) too favourable for the four in which HF replaces a borate's OH, and 6 (47%) off on average for the rest. Against the NBS tables (Wagman et al., J. Phys. Chem. Ref. Data 11, Suppl. 2, 1982), ωB97M-V in SMD hydrates a lone HF 14 kJ/mol (43%) too weakly, and a water 4 kJ/mol (16%) too strongly, which by itself makes the side with HF too high.", "smiles": "F + [NH2][Hf]([OH])([OH])[OH] >> N + [OH][Hf]([OH])([OH])[F]", "free_energy_at_25_C_kJ_per_mol": {"ωB97M-V": -125.4, "PBE0-D3(BJ)": -122.3, "r²SCAN-D4": -129.6, "LC-ωPBE-D3(BJ)": -128.9, "CCSD(T)": -124.9, "ωB97M-V in C-PCM": -118.0}, "energy_without_thermal_terms_by_ωB97M-V_kJ_per_mol": -128.9}, "starts_in_the_search": 10126, "series": ["M(OH)₃–NH₂, in which what changes is the element M", "Hf(OH)₃–NH₂ with each etchant"], "structures_ang": {"the separate cluster": ["N 1.105 -0.225 -1.307", "Hf -0.264 0.081 0.194", "O -0.739 -1.718 0.900", "O 0.522 1.240 1.619", "O -1.797 1.097 -0.579", "H 1.235 0.368 -2.128", "H 1.769 -0.999 -1.350", "H -0.648 -2.032 1.810", "H 1.457 1.468 1.714", "H -2.638 0.719 -0.873"], "the reactants' complex": ["O 1.631 -0.729 -2.355", "Hf 0.598 0.516 -1.157", "O 1.918 2.024 -1.087", "O -0.670 1.340 -2.477", "N -0.415 1.516 0.746", "F 0.353 -0.548 2.687", "O -1.671 -1.738 1.654", "O -1.109 -0.937 -0.773", "O 1.485 -0.669 0.527", "H 2.273 -1.410 -2.115", "H 1.822 2.902 -0.697", "H -1.950 -0.752 -1.219", "H -1.429 1.592 0.627", "H -0.260 0.970 1.606", "H -0.072 2.463 0.926", "H -1.523 1.007 -2.785", "H -0.902 -1.327 2.150", "H -1.338 -1.288 0.148", "H 1.058 -0.668 1.476", "H 1.787 -1.569 0.336", "H -1.586 -2.695 1.780"], "saddle 1": ["O -2.583 -0.899 -0.464", "Hf -0.865 0.165 -0.576", "O -1.719 1.960 -0.280", "O -0.891 -0.207 -2.579", "N -0.990 -0.330 1.732", "F 1.100 1.419 1.080", "O 2.400 -0.745 1.484", "O 0.690 -1.449 -0.353", "O 0.917 1.440 -1.356", "H -3.068 -1.147 -1.263", "H -1.243 2.801 -0.242", "H 1.105 -1.743 -1.179", "H -0.814 -1.309 1.972", "H -1.907 -0.093 2.118", "H -0.291 0.240 2.217", "H -1.477 -0.875 -2.958", "H 3.324 -0.661 1.204", "H 1.433 -1.304 0.318", "H 1.278 1.604 -0.428", "H 1.597 0.960 -1.853", "H 2.004 0.174 1.406"], "intermediate 1": ["O 1.969 -0.518 0.180", "Hf 0.265 -0.647 -0.971", "O -0.922 -1.235 0.545", "O 0.565 -2.423 -1.869", "N -1.714 -0.415 -2.301", "F 1.040 0.492 -2.454", "O -0.543 1.685 2.335", "O -0.437 1.447 -0.295", "O 1.682 0.198 2.742", "H 2.824 -0.254 -0.186", "H -1.505 -0.772 1.159", "H 0.135 -3.264 -1.666", "H -2.373 -1.184 -2.153", "H -1.510 -0.396 -3.304", "H -2.224 0.448 -2.092", "H 0.269 1.164 2.580", "H -0.392 2.578 2.680", "H 1.515 -0.610 3.250", "H -0.494 1.605 0.696", "H 1.823 -0.107 1.801", "H 0.025 2.210 -0.676"], "saddle 2": ["O 1.215 -0.971 0.445", "Hf -0.729 -0.760 -0.229", "O -1.559 -2.513 0.371", "O -0.593 -1.591 -2.084", "N -0.178 1.922 1.017", "F -2.410 0.329 -0.453", "O -1.163 -0.496 2.069", "O 0.209 0.890 -1.611", "O 2.705 0.954 -0.640", "H 1.392 -1.137 1.382", "H -1.719 -3.240 -0.245", "H -0.954 -2.470 -2.262", "H -0.678 2.472 0.316", "H 0.818 2.020 0.809", "H -0.326 2.405 1.908", "H -1.005 0.464 2.168", "H -2.073 -0.666 2.360", "H 3.401 0.590 -1.207", "H 0.166 0.586 -2.532", "H 2.306 0.171 -0.165", "H 1.175 1.039 -1.416"], "the products' complex": ["O 2.379 -0.141 1.986", "Hf 0.420 -0.504 1.488", "O 0.282 1.430 0.657", "O -0.399 -0.133 3.306", "N -0.683 1.690 -1.824", "F 0.706 -2.497 1.767", "O -1.094 -1.142 -1.978", "O -1.457 -0.869 0.590", "O 1.264 -1.071 -0.667", "H 2.915 0.625 1.748", "H 1.013 2.046 0.806", "H -2.178 -0.243 0.746", "H -0.291 1.638 -0.822", "H -1.519 2.282 -1.852", "H 0.021 2.082 -2.458", "H 0.121 0.183 4.058", "H -1.534 -1.895 -2.401", "H -1.387 -1.125 -1.012", "H 0.529 -1.220 -1.315", "H 1.818 -1.867 -0.696", "H -0.927 0.730 -2.129"]}, "run_times": ["search by a learned potential (OrbMol-v2) plus a model of solvation, 7 runs (10 to 21 atoms): 53 to 1,240 s each on 16 vCPUs (AMD EPYC, Intel Xeon).", "convergence of saddles, with the descents to their ends, by B3LYP-D4 in C-PCM water, in PySCF, 3 runs (21 atoms): 416 to 582 s each on 8 vCPUs (AMD EPYC, Intel Xeon).", "relaxation of the lowest candidates by B3LYP-D4 in C-PCM water, in PySCF, 3 runs (21 atoms): 241 to 361 s each on 8 vCPUs (AMD EPYC).", "vibrations by B3LYP-D4 in C-PCM water, in PySCF, 6 runs (21 atoms): 400 to 523 s each on 16 vCPUs (AMD EPYC, Intel Xeon).", "def2-TZVPD single points in PySCF, in four functionals in SMD water, and in ωB97M-V also in C-PCM and a vacuum, 13 runs (2 to 21 atoms): 11 to 588 s each on 4 vCPUs (AMD EPYC, Intel Xeon).", "search by a learned potential (OrbMol-v2) plus a model of solvation, 4 runs (2 to 10 atoms): 11 to 249 s each on 4 vCPUs (AMD EPYC).", "relaxation of the lowest candidates by B3LYP-D4 in C-PCM water, in PySCF, 10 runs (2 to 11 atoms): 12 to 279 s each on 4 vCPUs (AMD EPYC, Intel Xeon).", "vibrations by B3LYP-D4 in C-PCM water, in PySCF, 7 runs (2 to 11 atoms): 7 to 259 s each on 4 vCPUs (AMD EPYC, Intel Xeon)."]}